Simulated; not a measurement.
{"material": "P6₃/mcm Sc₅Si₃(0001) on P6₃/mcm Zr₅Ge₃(0001)", "family": "joints between two conductors", "design": {"substrate": "Zr5Ge3", "film": "Sc5Si3", "fit": 1}, "method": "One abrupt interface between two stoichiometric slabs in vacuum, at 0 K, with the film strained to the substrate. Indices are on the axes of each space group's standard setting. Each crystal was relaxed beforehand in r²SCAN+rVV10 in VASP. The learned potential PET-MAD ranked its faces and endings, and with D3 chose the arrangement, and but for magnetic metals and some other magnets set the film's thinning and inner displacements and each slab's far face, which DFT holds as they are. r²SCAN+rVV10 in our DFT code (PAW, 480 eV, dipole correction) relaxed up to 6 Å on each side of the interface, and the same atoms of each slab alone, for up to three pairs of endings. The values are those of the pair with the highest work of separation less the cost of its two cuts, which is the potential's less what the bare slabs gain in DFT.", "check_against_measurements": {"summary": "The works were compared with published values for 30 pairs. The 6 pairs of solid elements, whose values rest on estimated surface energies, were 0.27 J/m² off (root mean square), but the 24 of a metal on a carbide, nitride or boride, mostly measured as liquid drops and then raised by 28% (the median by which the solid metals' calculated surface energies exceed their liquids' measured surface tensions), were 1.3 J/m² too high on average, and their differences hardly beat predicting none (1.15 against 1.26 J/m²). The work functions of 41 faces, nearly all of elements, were 0.31 eV off, and 0.11 eV too low on average. Works between other compounds, and the distance, are unchecked. About a fifth of the library was added after this comparison: most of its magnets, ordered alloys and semimetals, every crystal of over 24 atoms, and those with Pr, Nd or a noble gas.", "properties": {"work of separation": {"bar": "missed, with an error in a change of 1.18 J/m², against a bar of 0.45 and 1.44 for predicting no change", "least_change_taken_as_resolved": "1.45 J/m²"}, "contact potential": {"bar": "missed, with an error in a change of 0.41 eV, against a bar of 0.30 and 0.82 for predicting no change", "least_change_taken_as_resolved": "0.45 eV"}}}, "warnings": ["Nothing tests how far the two crystals would react in time, or whether this interface could be grown. Other faces, endings or oxygen contents can give very different values."], "substrate": {"formula": "Zr5Ge3", "space_group": "P6_3/mcm", "lattice_lengths_A": [8.062, 8.062, 5.594], "face": "(0001)", "cells_in_the_ending": 1, "outer_planes_before_relaxing": "Zr₂, Zr₃Ge₃ at 1.4 Å, Zr₂ at 2.8 Å", "on_the_relaxed_bare_face": "each element's outermost atom lies at a depth of 0.0 Å for Zr and 1.2 Å for Ge", "bare_work_function_eV": 2.97}, "film": {"formula": "Sc5Si3", "space_group": "P6_3/mcm", "lattice_lengths_A": [7.882, 7.882, 5.826], "face": "(0001)", "cells_in_the_ending": 1, "outer_planes_before_relaxing": "Sc₃Si₃, Sc₂ at 1.5 Å, Sc₃Si₃ at 2.9 Å", "on_the_relaxed_bare_face": "each element's outermost atom lies at a depth of 0.0 Å for Si and 0.0 Å for Sc", "note": "The lattice lengths are the unstrained crystal's, and the bare levels the strained film's.", "bare_work_function_eV": 4.24}, "fit": "1 cell of Sc₅Si₃(0001) on 1 of Zr₅Ge₃(0001), with [2-1-10] along [11-20], in 56.3 Å² and 72 atoms; the film is strained by +2.3% and +2.3% in the plane and −0.9% along its normal", "values": {"work_of_separation_J_per_m2": 3.77, "shortest_distance_across_A": 2.84, "contact_potential_eV": 1.28}, "standard_errors": {"work_of_separation_J_per_m2": 0.09, "contact_potential_eV": 0.77}, "definitions": {"work_of_separation_J_per_m2": "The energy to part the interface into two relaxed slabs, with the film still strained.", "shortest_distance_across_A": "The shortest distance between an atom of the substrate and one of the film.", "contact_potential_eV": "The film's work function less the substrate's, on the bare faces that join.", "standard_errors": "Rough allowances for tied endings, a field in a slab, charge in r²SCAN's bands or a semimetal's gap on the k-mesh. They aren't statistical, and leave out the method's own error."}, "search": ["the learned potential PET-MAD, with D3's dispersion, relaxed 120 placings of 9 pairs of endings, and has a work of separation of 3.73 J/m² for this one", "Zr₅Ge₃ ends, before relaxing and in one cell of its face, in Zr₂, Zr₃Ge₃ at 1.4 Å, Zr₂ at 2.8 Å", "Sc₅Si₃ ends, before relaxing and in one cell of its face, in Sc₃Si₃, Sc₂ at 1.5 Å, Sc₃Si₃ at 2.9 Å"], "other_endings": ["in the same DFT with Zr₅Ge₃ ending in Zr, Zr₃Ge₃ at 1.4 Å, Zr₂ at 2.8 Å (the cut goes through a plane of Zr₂, and leaves it partly filled, with Zr) and Sc₅Si₃ ending in Sc, Sc₃Si₃ at 1.5 Å, Sc₂ at 2.9 Å (the cut goes through a plane of Sc₂, and leaves it partly filled, with Sc), which ranks 0.16 J/m² behind: contact potential −0.27 eV and work of separation 3.60 J/m², with a bare work function of 3.10 eV for Zr₅Ge₃, a bare work function of 2.83 eV for Sc₅Si₃ and Sc–Zr nearest across (its joined cell's furthest atom, of Sc, moved 0.06 Å)", "in the same DFT with Zr₅Ge₃ ending in Zr₃Ge₃, Zr₂ at 1.4 Å, Zr₃Ge₃ at 2.8 Å and Sc₅Si₃ ending in Sc₂, Sc₃Si₃ at 1.5 Å, Sc₂ at 2.9 Å, which ranks 0.35 J/m² behind: contact potential −1.62 eV and work of separation 3.40 J/m², with a bare work function of 4.06 eV for Zr₅Ge₃, a bare work function of 2.44 eV for Sc₅Si₃ and Sc–Zr nearest across (its joined cell's furthest atom, of Zr, moved 0.06 Å)", "another pair of endings ties with the first, in this ranking or in the potential's alone, so its values could have come first"], "bonding": "shortest distance across 2.84 Å (Si–Zr, the film's atom first); contacts within 1.17 times their covalent radii and 0.7 Å of both atoms' shortest: Si–Zr 16.0 per nm² at 2.84–3.00 Å, Sc–Zr 24.9 per nm² at 2.84–3.49 Å, Sc–Ge 5.3 per nm² at 3.04 Å", "structure": {"cell_A": [[8.062, 0.0, 0.0], [-4.031, 6.982, 0.0], [0.0, 0.0, 38.4]], "symbols": "Zr Zr Zr Ge Ge Ge Zr Zr Zr Zr Zr Ge Ge Ge Zr Zr Zr Zr Zr Ge Ge Ge Zr Zr Zr Zr Zr Ge Ge Ge Zr Zr Zr Zr Zr Ge Ge Ge Zr Zr Sc Sc Sc Sc Sc Si Si Si Sc Sc Sc Sc Sc Si Si Si Sc Sc Sc Sc Sc Si Si Si Sc Sc Sc Sc Sc Si Si Si", "substrate_atoms": 40, "positions_from_the_learned_potential_A": [[-1.01, 1.75, 7.32], [2.02, 0.0, 7.31], [3.02, 5.23, 7.32], [5.59, 4.28, 7.26], [0.92, 6.98, 7.27], [1.56, 2.7, 7.26], [4.03, 2.33, 8.44], [0.0, 4.65, 8.44], [5.04, 5.23, 10.03], [6.04, 0.0, 10.03], [1.01, 1.75, 10.03], [-1.58, 2.74, 9.96], [-0.87, 6.98, 9.96], [2.45, 4.25, 9.96], [0.0, 4.65, 11.39], [4.03, 2.33, 11.39], [7.04, 1.77, 12.79], [-1.98, 6.98, 12.79], [3.01, 5.21, 12.79], [-2.47, 4.27, 12.79], [4.94, 0.0, 12.79], [1.56, 2.71, 12.79], [4.03, 2.33, 14.19], [-0.0, 4.65, 14.19], [5.05, 5.21, 15.59], [1.99, 6.98, 15.59], [1.02, 1.77, 15.58], [6.5, 2.71, 15.59], [-0.91, 6.98, 15.59], [2.47, 4.27, 15.59], [0.0, 4.65, 16.98], [4.03, 2.33, 16.98], [7.04, 1.76, 18.39], [-2.0, 6.98, 18.39], [3.01, 5.22, 18.39], [5.6, 4.26, 18.38], [0.89, 6.98, 18.39], [1.57, 2.71, 18.38], [4.03, 2.32, 19.79], [-0.0, 4.65, 19.79], [0.0, 4.66, 31.14], [4.03, 2.32, 31.14], [-2.03, 6.97, 29.58], [3.03, 5.24, 29.57], [7.06, 1.73, 29.57], [0.82, 6.98, 29.84], [1.61, 2.78, 29.85], [5.64, 4.19, 29.85], [4.03, 2.32, 28.33], [0.0, 4.65, 28.33], [2.04, 6.97, 26.85], [1.0, 1.72, 26.86], [5.03, 5.25, 26.86], [-0.89, 6.97, 26.9], [2.46, 4.26, 26.89], [6.49, 2.71, 26.9], [-0.0, 4.65, 25.46], [4.03, 2.32, 25.46], [-2.05, 6.97, 24.04], [3.04, 5.27, 24.04], [7.07, 1.71, 24.04], [0.89, 6.98, 24.03], [1.57, 2.71, 24.03], [5.6, 4.25, 24.03], [4.03, 2.32, 22.61], [-0.0, 4.65, 22.61], [2.05, 6.98, 21.21], [0.99, 1.72, 21.2], [5.02, 5.26, 21.21], [-0.89, 6.98, 21.16], [2.46, 4.26, 21.16], [6.49, 2.71, 21.16]], "relaxed_positions_A": [[-1.01, 1.75, 7.32], [2.02, 0.0, 7.31], [3.02, 5.23, 7.32], [5.59, 4.28, 7.26], [0.92, 6.98, 7.27], [1.56, 2.7, 7.26], [4.03, 2.33, 8.44], [0.0, 4.65, 8.44], [5.04, 5.23, 10.03], [6.04, 0.0, 10.03], [1.01, 1.75, 10.03], [-1.58, 2.74, 9.96], [-0.87, 6.98, 9.96], [2.45, 4.25, 9.96], [0.0, 4.65, 11.39], [4.03, 2.33, 11.39], [7.04, 1.77, 12.79], [-1.98, 6.98, 12.79], [3.01, 5.21, 12.79], [-2.47, 4.27, 12.79], [4.94, 0.0, 12.79], [1.56, 2.71, 12.79], [4.03, 2.33, 14.19], [0.0, 4.65, 14.19], [5.06, 5.2, 15.6], [1.98, 6.98, 15.6], [1.01, 1.75, 15.6], [6.5, 2.7, 15.6], [-0.91, 6.98, 15.6], [2.46, 4.25, 15.61], [-0.01, 4.66, 16.98], [4.04, 2.32, 16.98], [7.04, 1.76, 18.38], [-1.99, 6.98, 18.38], [3.02, 5.24, 18.41], [5.59, 4.27, 18.39], [0.9, 6.97, 18.39], [1.57, 2.72, 18.38], [4.02, 2.32, 19.81], [0.0, 4.64, 19.81], [0.0, 4.66, 31.21], [4.03, 2.33, 31.2], [-2.03, 6.98, 29.65], [3.03, 5.25, 29.64], [7.06, 1.73, 29.64], [0.82, 6.98, 29.91], [1.61, 2.78, 29.91], [5.64, 4.2, 29.91], [4.03, 2.33, 28.39], [0.0, 4.65, 28.39], [2.04, 6.98, 26.92], [1.0, 1.73, 26.92], [5.03, 5.26, 26.92], [-0.89, 6.98, 26.96], [2.46, 4.26, 26.96], [6.49, 2.72, 26.96], [-0.01, 4.65, 25.52], [4.04, 2.32, 25.52], [-2.08, 6.98, 24.07], [3.04, 5.27, 24.07], [7.08, 1.69, 24.07], [0.87, 6.97, 24.08], [1.57, 2.72, 24.08], [5.61, 4.24, 24.08], [4.03, 2.32, 22.65], [-0.0, 4.65, 22.65], [2.03, 6.97, 21.22], [1.0, 1.73, 21.2], [5.03, 5.24, 21.22], [-0.89, 6.97, 21.17], [2.46, 4.26, 21.18], [6.48, 2.72, 21.17]], "largest_force_eV_per_A": 0.022}, "run_times": ["structure search with the learned potential PET-MAD and D3 (72 atoms): 308 s on 16 vCPUs (AMD EPYC).", "r²SCAN+rVV10 relaxation of a slab in our DFT code, 9 runs (32 to 72 atoms): 36 to 109 s each on 16 vCPUs (AMD EPYC).", "r²SCAN+rVV10 single point of a slab in our DFT code, 9 runs (32 to 72 atoms): 43 to 262 s each on 16 vCPUs (AMD EPYC, Intel Xeon)."]}